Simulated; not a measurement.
{"film": "amorphous In–Ga–Zn oxide (In:Ga:Zn = 1:4:1)", "defect": "an oxygen vacancy", "method": "Plane-wave PAW DFT in VASP 6.6.1, with the potentials In_d, Ga_d_GW, Zn, O and H, at 450 eV, in a periodic amorphous cell of about 72 metal atoms, made self-consistent at the one k-point (¼, ¼, ¼). Each run begins with a rough one in PBEsol, which in a charged cell gives a BRMIX warning, as it starts from neutral atoms. Every run is a single point at a structure that r²SCAN relaxed in our DFT code, in a cell that a learned potential had quenched. A defect's structure is a minimum from a search about one site. It needn't be the lowest there, nor its charge the stable one. The cell has one defect for about 100 O, and a uniform background cancels any charge. Its O are matched to the perfect film's by the least movement, which also names any vacant site, and a distance from the defect is from the nearest of that site and its H. r²SCAN and LAK are meta-GGAs, and HSE06 is a screened hybrid. A hyperfine coupling, as ESR or ENDOR sees it, is between the cell's one unpaired electron and a nucleus, with the atoms at rest, scalar relativity and no spin–orbit coupling. It has an isotropic (Fermi contact) part and a dipolar one, and its principal values include both. The core's polarisation is included for O, and left out for the metals. The nuclear g-factors are 5.586 for ¹H, −0.758 for ¹⁷O, 1.231 for ¹¹⁵In, 1.344 for ⁶⁹Ga and 0.350 for ⁶⁷Zn, from PySCF's table. An atom's spin is that within its own sphere, so the atoms' spins add up to less than one, and H's small sphere holds only about 37% of a neutral H atom's. The spread is the share of the atoms over which the spin lies, by the participation ratio of their spins' sizes. The pattern's standard deviation is that in field of all the ESR lines together, resolved splittings included, from the couplings of all the cell's In, Ga and H, taken as those isotopes, over all directions, at a g of 2 and in a much greater field. It isn't one line's width, and where one nucleus gives most of it, ESR may see separate lines. In, Ga and Zn count as bonded to O within 2.65, 2.35 and 2.5 Å, and to H within 2.45, 2.2 and 2.25, and H to O within 1.3.", "film's_making": "The film is modelled by 8 cubic, periodic and stoichiometric cells of 174 atoms, with no surface and no hydrogen of their own. A learned potential cooled each from a melt, at 10 K/ps from 1,900 to 700 K, at no pressure. r²SCAN relaxed the cells to zero pressure, though a cube keeps a shear stress of about 1 GPa, and aged them: it put a vacancy (neutral, and +2) or a proton at each O, or a hydride beside each metal atom, relaxed, undid that and relaxed again, and kept any form that was over 0.04 eV lower with no O–O or metal–metal bond. A wider search can still find lower ones. A sputtered or ALD film isn't made so, and its structure may differ.", "known_errors": "Such a form is almost never the stable one, and many sites have none. Of about 2,100, 99% lay over the mean of the two neighbouring charges in HSE06, and a neutral H atom by 1.7 to 3.2 eV. In eight small radicals in r²SCAN, each element's largest principal values were on average within 3% of those of PySCF with all electrons. In another, whose spin lies in a p orbital of O, r²SCAN's isotropic part there was 50% too large, and HSE06's 4%. At a Zn with spin in its d shell, the core's term that is left out can exceed the isotropic coupling. In six defects' cells in r²SCAN, four k-points moved the largest isotropic coupling by at most 3%, though in three the gap closed, so a larger cell, which wasn't tried, might not hold the electron so. LAK's and HSE06's values are at r²SCAN's structure, and would differ at their own. No second code has repeated a film.", "lab_check": "Against the largest principal values at ten nuclei, of interstitial Zn in ZnSe, H in CaF₂, muonium in MgO and the radicals ZnH, GaO and InO, HSE06's median miss was 5%, with eight within 30%, which passes our bars of 15% and three quarters. r²SCAN's was 5%, and LAK's 6%. But the only Ga and In among them, in GaO and InO, were 46 and 68% too small in HSE06, 30 and 44% in r²SCAN, and 10 and 12% in LAK. We found no measured coupling of a vacancy, or in a film.", "series": "Hyperfine couplings: oxygen vacancies in amorphous In–Ga–Zn oxide (In:Ga:Zn = 1:4:1)", "cell": {"name": "cell 3, site 107", "atoms_with_no_defect": "In12 Ga48 Zn12 O102", "side_Å": 12.95, "film's_density_g/cm³": 5.53}, "charge": "+1", "metals_about_the_vacant_site_in_the_perfect_film": "Ga3", "atoms_within_4_Å_of_the_defect_or_described_below,_by_their_numbers_in_this_cell,_xyz_in_Å": "the vacant site: 0.00 0.00 0.00; Ga 40: -1.72 -0.15 -0.25; Ga 55: 0.59 -0.07 1.97; Ga 23: 1.51 0.19 -1.91; O 112: 2.35 -0.55 -0.43; O 129: -2.21 -1.32 1.04; O 170: -2.31 1.56 0.20; O 74: 0.76 1.81 -1.99; O 103: 0.34 -1.84 2.34; O 78: -0.57 1.07 2.78; O 89: -2.32 -0.58 -1.91; O 171: 0.76 -1.00 -3.06; O 135: 2.29 0.25 2.41; O 108: 0.95 -3.09 -1.06; Ga 45: 2.43 -2.42 -0.30; O 91: 0.32 3.43 0.37; In 11: -0.67 3.18 -1.55; Ga 37: -1.38 -2.56 2.18; In 4: -2.01 2.47 2.19; Ga 50: 3.87 0.48 0.06; In 8: -1.25 -1.60 -3.37; O 125: 3.31 2.20 -0.23; In 3: -4.43 -0.82 -2.77; In 9: -3.65 -0.64 2.54", "electrons": "one more than O²⁻, OH⁻, H⁻ and H₂ need", "spin's_spread": {"r²SCAN": 0.047, "LAK": 0.05, "HSE06": 0.044}, "atom_with_the_most_spin_in_its_sphere": {"r²SCAN": "Ga 40", "LAK": "Ga 40", "HSE06": "Ga 40"}, "nuclei,_which_are_any_H_and_the_atoms_with_the_most_spin_or_contact_density": [{"nucleus": "⁶⁹Ga of atom 40", "neighbours": "O at 1.81, 1.81 and 1.87 Å; nearest metal Ga at 3.14 Å", "from_the_defect_Å": 1.75, "in_the_perfect_film": "O at 1.81, 1.82, 1.86 and 1.87 Å; nearest metal Ga at 3.11 Å", "moved_from_there_Å": 0.11, "spin_in_s,_p_and_d": {"r²SCAN": "0.054 0.075 0.010", "LAK": "0.053 0.072 0.009", "HSE06": "0.054 0.077 0.011"}, "isotropic_coupling_MHz": {"r²SCAN": 1032, "LAK": 1028, "HSE06": 1006}, "principal_values_MHz": {"r²SCAN": [979, 980, 1136], "LAK": [972, 973, 1138], "HSE06": [953, 954, 1113]}}, {"nucleus": "⁶⁹Ga of atom 55", "neighbours": "O at 1.78, 1.82 and 1.83 Å; nearest metal Ga at 3.18 Å", "from_the_defect_Å": 2.06, "in_the_perfect_film": "O at 1.80, 1.85, 1.85 and 1.88 Å; nearest metal Ga at 3.17 Å", "moved_from_there_Å": 0.18, "spin_in_s,_p_and_d": {"r²SCAN": "0.045 0.058 0.008", "LAK": "0.043 0.055 0.008", "HSE06": "0.043 0.059 0.009"}, "isotropic_coupling_MHz": {"r²SCAN": 858, "LAK": 834, "HSE06": 814}, "principal_values_MHz": {"r²SCAN": [817, 818, 937], "LAK": [791, 792, 919], "HSE06": [773, 774, 894]}}, {"nucleus": "¹⁷O of atom 129", "neighbours_(and_how_many_O_each_metal_has)": "Ga at 1.81 Å (3 O), Ga at 1.88 Å (4 O), In at 2.19 Å (5 O)", "from_the_defect_Å": 2.78, "in_the_perfect_film": "Ga at 1.82 Å (4 O), Ga at 1.87 Å (4 O), In at 2.15 Å (5 O)", "moved_from_there_Å": 0.1, "spin_in_s,_p_and_d": {"r²SCAN": "0.005 0.067 0.000", "LAK": "0.005 0.069 0.000", "HSE06": "0.005 0.063 0.000"}, "isotropic_coupling_MHz": {"r²SCAN": -44.2, "LAK": -46.8, "HSE06": -43.0}, "principal_values_MHz": {"r²SCAN": [-30.3, -30.7, -71.6], "LAK": [-33.2, -33.8, -73.3], "HSE06": [-29.4, -30.0, -69.4]}}, {"nucleus": "¹⁷O of atom 170", "neighbours_(and_how_many_O_each_metal_has)": "Ga at 1.87 Å (3 O), Ga at 1.89 Å (4 O), In at 2.21 Å (5 O)", "from_the_defect_Å": 2.8, "in_the_perfect_film": "Ga at 1.86 Å (4 O), Ga at 1.87 Å (4 O), In at 2.18 Å (5 O)", "moved_from_there_Å": 0.18, "spin_in_s,_p_and_d": {"r²SCAN": "0.005 0.032 0.000", "LAK": "0.005 0.035 0.000", "HSE06": "0.005 0.031 0.000"}, "isotropic_coupling_MHz": {"r²SCAN": -41.6, "LAK": -42.6, "HSE06": -41.8}, "principal_values_MHz": {"r²SCAN": [-34.9, -35.0, -55.0], "LAK": [-35.8, -35.8, -56.1], "HSE06": [-35.2, -35.4, -54.9]}}, {"nucleus": "¹¹⁵In of atom 3", "neighbours": "O at 2.13, 2.17, 2.20, 2.23, 2.29 and 2.44 Å; nearest metal Ga at 3.29 Å", "from_the_defect_Å": 5.29, "in_the_perfect_film": "O at 2.14, 2.19, 2.20, 2.23, 2.23 and 2.44 Å; nearest metal Ga at 3.29 Å", "moved_from_there_Å": 0.01, "spin_in_s,_p_and_d": {"r²SCAN": "0.002 0.001 0.001", "LAK": "0.002 0.002 0.001", "HSE06": "0.002 0.001 0.001"}, "isotropic_coupling_MHz": {"r²SCAN": 68.6, "LAK": 54.1, "HSE06": 57.2}, "principal_values_MHz": {"r²SCAN": [66.4, 66.5, 72.8], "LAK": [51.7, 51.8, 58.6], "HSE06": [55.1, 55.2, 61.4]}}, {"nucleus": "¹¹⁵In of atom 9", "neighbours": "O at 2.07, 2.09, 2.12, 2.19 and 2.20 Å; nearest metal Ga at 3.00 Å", "from_the_defect_Å": 4.5, "in_the_perfect_film": "O at 2.08, 2.09, 2.12, 2.15 and 2.20 Å; nearest metal Ga at 2.98 Å", "moved_from_there_Å": 0.01, "spin_in_s,_p_and_d": {"r²SCAN": "0.002 0.001 0.001", "LAK": "0.001 0.000 0.001", "HSE06": "0.002 0.001 0.001"}, "isotropic_coupling_MHz": {"r²SCAN": 48.9, "LAK": 38.2, "HSE06": 41.8}, "principal_values_MHz": {"r²SCAN": [47.2, 47.8, 51.8], "LAK": [36.4, 36.9, 41.2], "HSE06": [40.2, 40.5, 44.8]}}], "ESR_pattern's_standard_deviation_mT": {"whole": {"r²SCAN": 54.5, "LAK": 53.5, "HSE06": 52.4}, "without_the_nucleus_that_adds_most": {"r²SCAN": 35.5, "LAK": 34.2, "HSE06": 33.5}}, "run_times": ["r²SCAN single point with spin, and hyperfine couplings, in VASP (173 atoms): 2,157 s on 16 vCPUs (AMD EPYC).", "LAK single point with spin, and hyperfine couplings, in VASP (173 atoms): 2,652 s on 16 vCPUs (AMD EPYC).", "HSE06 single point with spin, and hyperfine couplings, in VASP (173 atoms): 4,018 s on 32 vCPUs (AMD EPYC)."]}